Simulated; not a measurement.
{"formula": "Ba3MgNb2O9", "space_group": "P-3m1", "property": "point defect", "of": {"defect": "Li on Mg's site"}, "method": {"name": "DD-RSH-CAM supercell at one k-point, with the atoms held where r²SCAN left them after a search in PBEsol, and corrected for its size", "program": "VASP 6.6.1, with our DFT code for the band gap and the permittivities, and pydefect 0.10.1 for the correction", "known_error": "Four deep acceptors' levels were 0.4 to 1.2 eV deeper than measured."}, "notes": ["Charges from +3 to −1 were calculated, in a supercell of 90 atoms whose images lie 10.0 Å apart. There, at one mean-value k-point, away from Γ, VASP relaxed 13 defect structures with PBEsol, and then, with r²SCAN, the best at each charge that the defect held. A relaxation stops, often at its first step in the second functional, once it is predicted to gain under 4 meV more in the first or 8 meV in the second, and that gain is counted. One that runs out of steps may have up to 50 meV left. The size correction (after Kumagai and Oba) uses a static permittivity of 27 to 45 by axis.", "VASP then ran DD-RSH-CAM on four of the defect's structures and on the perfect cell, with the atoms held. Those are the states that were stable in r²SCAN or might become so, and the hybrid hasn't tested any other charge. The valence-band top is the perfect cell's highest level, moved by r²SCAN's step from its k-point to the true top, and the gap of 5.4 eV is DD-RSH-CAM's by our DFT code. DD-RSH-CAM's share of exact exchange falls from 100% at short range to 22% at long range, which is the inverse of the crystal's electronic permittivity, and is half way between at 0.3 Å. Where a band edge is made of d levels whose shell isn't full, DD-RSH-CAM's gap can be far too wide: by 1 to 3 eV in the monoxides from MnO to NiO (Liu et al., 2020, J. Phys.: Condens. Matter 32, 015502). In our tests it is 0.7 eV too wide in TiO₂, whose shell is empty, and in LiCoO₂, whose cobalt has no moment, it is 6.5 eV where HSE06 gives 4.2.", "Only the nearest neighbours are listed, so longer bonds may be left out.", "The remaining notes are on the crystal's structure and ground state.", "In a wide-gap oxide of Ti, V, Nb, Ta, Mo or W, the gap in r²SCAN is typically 0 to 15% below the measured edge of absorption, by our tests."], "caution": "Some of these results are doubtful; see the notes after them.", "values": {"host_band_gap_eV": 5.38, "stable_charges": null, "transition_levels": [{"charges": "+2/-1", "above_valence_band_eV": null, "below_conduction_band_eV": null}]}, "structure": {"cell": {"a": 5.785, "c": 7.1}, "sites": [["Ba", "1a", 0, 0, 0], ["Ba", "2d", "1/3", "2/3", 0.3331], ["Mg", "1b", 0, 0, 0.5], ["Nb", "2d", "1/3", "2/3", 0.8212], ["O", "3e", 0.5, 0, 0], ["O", "6i", 0.1718, 0.8282, 0.6745]], "relaxed_in": "r²SCAN", "starting_structure": "a measured one from the Crystallography Open Database"}, "ground_state": {"method": "r²SCAN", "program": "our DFT code", "energy_above_hull_meV_per_atom": 0, "magnetic_order": "none"}, "notes_on_the_results": {"notes": ["The study in r²SCAN has these doubts. The closed shell at a charge of +1 came out unstable beside a stable open one, from whose structure it wasn't started. So a lower form or spin of it may have been missed, and its energy and levels aren't settled. The hybrid ran only on its structures, so a level beside a charge of +1 isn't settled here either.", "As the Fermi level rises through the gap, the defect's charge seems to go from +2 to −1. (+2/−1) isn't settled, and came out 1.66 eV above the valence-band top and 3.72 eV below the conduction-band bottom. It takes more than one electron at once (negative U), and there the charge +1 lies 0.75 eV higher and 0 lies 0.23 eV higher.", "Counting from the valence-band top, the study from r²SCAN's energies, in HSE06's gap of 4.3 eV, has (+2/−1) at 0.75 eV. That puts (+2/−1) 3.53 eV below HSE06's conduction-band bottom. Not all of that study's levels are settled.", "At a charge of −1, it has 6 O at 2.10 to 2.20 Å, where Mg had 6 O at 2.12 Å. At a charge of +2, with one unpaired electron and 90% of the atoms' spin on two O, it has 5 O at 1.88 to 2.27 Å, where Mg had 6 O at 2.12 Å (of which 1 O is now 2.39 Å away), and lies 0.5 Å off the site, and one O atom has moved 1.5 Å off its site.", "At a charge of +2, DD-RSH-CAM leaves a force of 3.1 eV/Å, net of any in the perfect cell, on an atom, so that state might gain up to some tenths of an eV by relaxing."]}, "run_times": {"this_property": ["Our DFT code, r²SCAN DFPT permittivity and Born charges with their ground state (15 atoms, 4×4×4 k-mesh, further k-points of its own for the field's response): 16 s on 16 vCPUs (AMD EPYC).", "Our DFT code, RPA@r²SCAN dielectric matrix at one q-point with its ground state (15 atoms, 9 k-points, 859 empty bands, 150 eV screening cutoff): 18 s on 16 vCPUs (AMD EPYC).", "Our DFT code, DD-RSH-CAM single point (15 atoms, 36 k-points): 30 s on 16 vCPUs (AMD EPYC).", "Our DFT code, DD-RSH-CAM's screened stand-in single point with band energies (15 atoms, 36 k-points, bands at 2 k-points): 38 s on 16 vCPUs (AMD EPYC).", "Our DFT code, r²SCAN single point (15 atoms, 4×4×4 k-mesh): 8 s on 4 vCPUs (AMD EPYC).", "Our DFT code, HSE06 single point with band energies (15 atoms, 36 k-points, bands at 2 k-points): 39 s on 16 vCPUs (AMD EPYC).", "Our DFT code, r²SCAN single point with band energies (15 atoms, 100 k-points, bands at 4 k-points): 9 s on 4 vCPUs (AMD EPYC).", "Our DFT code, r²SCAN DFPT Γ-point phonons, permittivity and Born charges with their ground state (15 atoms, 4×4×4 k-mesh, further k-points of its own for the field's response): 44 s on 16 vCPUs (Intel Xeon).", "pydefect, finite-size charge corrections, 21 runs: 2 to 3 s each on 4 vCPUs, summing to 50 s.", "Its runs, timed or not, include those on the perfect crystal, and the semilocal search for the defect's structures."]}}